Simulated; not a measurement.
{"formula": "HgCd(CO3)2", "space_group": "C2/c", "property": "spin–orbit splittings at the band edges", "method": {"name": "r²SCAN with spin–orbit coupling", "program": "dft", "known_error": "In our tests on 11 semiconductors with no atom heavier than tellurium, r²SCAN's split-off energies were typically 5% under the measured ones (in Carrier and Wei, arXiv:cond-mat/0403409), while its gaps are usually too narrow, and its spin splittings have had only one test against measurement (Sakano et al., arXiv:1205.3005)."}, "notes": ["The bands, and so the gap, were made self-consistent with spin–orbit coupling, with no atom moved.", "The crystal has an inversion, which with time reversal keeps every level twofold, so no band's spins are split.", "Coordinates of k are in the reciprocal axes of the conventional cell.", "The remaining notes are on the crystal's structure and ground state.", "The gap of an oxide of Zn, Cd, In or tetravalent Sn in r²SCAN is often half the real one."], "values": {"r²SCAN_gap_without_the_coupling_eV": 1.96, "r²SCAN_gap_with_the_coupling_eV": 1.94, "valence_top_at": "near k = (0.17, 1, −0.4)", "conduction_bottom_at": "Γ", "valence_spin_splitting_meV": 0, "valence_spin_splitting_coefficient_α_eV_Å": 0, "conduction_spin_splitting_meV": 0, "conduction_spin_splitting_coefficient_α_eV_Å": 0}, "structure": {"cell": {"a": 8.093, "b": 9.863, "c": 6.301, "beta": 105.44}, "sites": [["Hg", "4e", 0, 0.1183, 0.25], ["Cd", "4e", 0, 0.6015, 0.25], ["C", "8f", 0.2506, 0.3526, 0.2479], ["O", "8f", 0.1208, 0.4131, 0.1226], ["O", "8f", 0.1272, 0.0797, 0.6279], ["O", "8f", 0.2426, 0.279, 0.749]], "relaxed_in": "r²SCAN", "starting_structure": "a calculated one from the Alexandria database"}, "ground_state": {"method": "r²SCAN", "program": "dft", "energy_above_hull_meV_per_atom": 26, "magnetic_order": "none"}, "notes_on_the_results": {"notes": ["Without the coupling, neither edge is a threefold level that lies clear of the other bands, so no split-off energy is given."]}, "run_times": {"this_property": ["r²SCAN+SOC single point with band energies (20 atoms, 40 k-points, with a search for the band edges over many further k-points): 34 s on 16 vCPUs (Intel Xeon)."]}}